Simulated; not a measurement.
{"formula": "KF", "space_group": "Fm-3m", "property": "the formation energy and the cohesive energy", "method": {"name": "the RPA on formation and cohesion, starting from the crystal as relaxed in r²SCAN", "program": "VASP 6.6.1", "as_run": ["VASP calculated the energy by the RPA, with exact exchange, on r²SCAN's orbitals, for the structure that r²SCAN relaxed, and moved no atom."], "by_quantity": ["formation energy: RPA"], "in_general": "Exact exchange plus correlation in the random-phase approximation (RPA), on r²SCAN's orbitals, for the relaxed crystal, its elements and most free atoms, without vibrations. It takes metals and magnets. In our tests it missed 41 measured formation enthalpies by 0.05 eV per atom on average, and r²SCAN by 0.07. Twelve light insulators' cohesive energies were 0.1 to 0.4 eV per atom below the measurements in Goldzak et al. (2022). VASP gives the exchange and correlation energies. In a second check, our DFT code repeats them for the crystal and most elements, but no free atom. Our own scripts combine and extrapolate runs with several cutoffs, k-meshes, boxes and frozen cores.", "caveats": ["In our tests the RPA bound most nonmagnetic oxides and fluorides too weakly, usually by under 0.1 eV per atom, and at worst by about 0.2.", "The error is judged from the changes with the k-mesh and from tests against a second program. It leaves out the RPA's own error.", "The RPA's orbitals, r²SCAN's and not PBEsol's, were chosen here partly because they matched measured energies and volumes slightly better, in tests that may have included this crystal."]}, "notes": ["VASP calculated the energy by the RPA, with exact exchange, on r²SCAN's orbitals, for the structure that r²SCAN relaxed, and moved no atom.", "The error is judged from the changes with the k-mesh and from tests against a second program. It leaves out the RPA's own error. Between two forms of one formula the elements cancel, which usually leaves an error of 0.01 to 0.025 eV per atom. The calculations went as far as 125 k-points for KF."], "structure": {"cell": {"a": 5.318}, "sites": [["K", "4a", 0, 0, 0], ["F", "4b", 0.5, 0.5, 0.5]], "relaxed_in": "r²SCAN", "starting_structure": "a measured one from the Crystallography Open Database"}, "values": {"formation_energy_by_the_RPA_in_eV_per_atom": -2.92, "cohesive_energy_by_the_RPA_in_eV_per_atom": null}, "notes_on_the_results": {"notes": ["Formation energy by the RPA: −2.92 ± 0.03 eV per atom, from bcc K (space group Im-3m) and F₂ molecules, whose energies were found beforehand. Solid K is as r²SCAN+rVV10 relaxed it.", "r²SCAN itself gives a formation energy of −2.929 eV per atom. In our tests the RPA bound most nonmagnetic oxides and fluorides too weakly, usually by under 0.1 eV per atom, and at worst by about 0.2.", "There is no cohesive energy by the RPA, since this set-up has no energy for a free atom of K. r²SCAN itself gives a cohesive energy of 3.79 eV per atom."], "on_the_method": {"uncertainty_of_the_calculation": {"formation energy": "0.03 eV per atom"}}}, "run_times": {"this_calculation": ["Choice of k-meshes: 2 s on 4 vCPUs (AMD EPYC).", "VASP, r²SCAN ground state, 4 runs (2 atoms): from 7 s (5×5×5 k-mesh) to 11 s (3×3×3 k-mesh) on 16 vCPUs (AMD EPYC), summing to 39 s.", "VASP, RPA@r²SCAN total energy with its ground state (2 atoms, 4×4×4 k-mesh, 540 eV cutoff, all bands, 360 eV response cutoff): 4.7 min on 16 vCPUs (AMD EPYC).", "VASP, RPA@r²SCAN total energy at reduced cutoffs with its ground state, 2 runs (2 atoms, 400 eV cutoff, bands to 220 eV, 150 eV response cutoff): 27 s (4×4×4 k-mesh) and 46 s (5×5×5 k-mesh) on 16 vCPUs (AMD EPYC).", "Together these used 1.7 vCPU-hours."]}}